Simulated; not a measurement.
{"formula": "PdAg2S", "space_group": "Cmcm", "property": "band gap", "method": {"name": "HSE06, without phonons or spin–orbit coupling", "program": "dft", "known_error": "In our tests HSE06 closed several narrow gaps, of up to 0.3 eV, and an optical one of 0.75 eV. A zero can also be false where the real crystal has a lower symmetry."}, "notes": ["The calculation keeps the crystal's symmetry, so it could miss a gap that needs orbitals or charges to order, or atoms to pair.", "The remaining notes are on the crystal's structure and ground state.", "r²SCAN puts Cu's and Ag's filled d levels too high, so such a compound's gap is typically 0.6 to 1.1 eV too narrow, and can close."], "structure": {"cell": {"a": 8.039, "b": 5.814, "c": 5.947}, "sites": [["Pd", "4a", 0, 0, 0], ["Ag", "8g", 0.1918, 0.3284, 0.25], ["S", "4c", 0, 0.6949, 0.25]], "relaxed_in": "r²SCAN", "starting_structure": "a calculated one from the Open Quantum Materials Database"}, "values": {"band_gap_eV": 0.0}, "ground_state": {"method": "r²SCAN", "program": "dft", "energy_above_hull_meV_per_atom": 38, "band_gap_eV": 0.0, "magnetic_order": "none"}, "run_times": {"this_property": ["HSE06 single point with band energies (8 atoms, 180 k-points, bands at 7 k-points): 1.8 min on 16 vCPUs (AMD EPYC).", "HSE06 single point (8 atoms, 180 k-points): 39 s on 16 vCPUs (AMD EPYC).", "Together these used 39 vCPU-minutes."]}}